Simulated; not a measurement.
{"formula": "Cu3SbSe3", "space_group": "Pnma", "property": "relaxed structure and ground state", "method": {"name": "r²SCAN", "program": "ABINIT 10.8.3", "in_general": "The crystal is relaxed with density functional theory in ABINIT, a plane-wave PAW code, using r²SCAN, a meta-GGA functional, with spin. DFT starts from a learned potential's guess (PET-MAD or PET-OMat) where that lies near the starting structure, and from the starting structure too where the guess goes far. A few collinear magnetic orders are tried wherever a moment survives, and the relaxation keeps the starting symmetry unless such an order lowers it. All this is at 0 K, for perfectly ordered crystals, without zero-point energy, spin–orbit coupling, a Hubbard U or long-range dispersion forces. ABINIT's PAW files are the JTH set, which was made with PBE."}, "values": {"volume_Å3_per_atom": 20.77, "density_g_per_cm3": 6.27, "formation_energy_eV_per_atom": -0.178, "band_gap_eV": 0.72, "least_direct_gap_eV": 0.88, "magnetic_order": "none"}, "structure": {"cell": {"a": 8.018, "b": 10.608, "c": 6.838}, "sites": [["Cu", "4c", 0.2092, 0.25, 0.0544], ["Cu", "8d", 0.1038, 0.0505, 0.2269], ["Sb", "4c", 0.2476, 0.25, 0.6164], ["Se", "4c", 0.0093, 0.25, 0.3554], ["Se", "8d", 0.1571, 0.0603, 0.8448]], "relaxed_in": "r²SCAN", "starting_structure": "a measured one from the Crystallography Open Database", "before_relaxation": {"space_group": "Pnma", "cell": {"a": 7.986, "b": 10.614, "c": 6.837}, "sites": [["Cu", "4c", 0.1912, 0.25, 0.0691], ["Cu", "8d", 0.0913, 0.0427, 0.2554], ["Sb", "4c", 0.2511, 0.25, 0.6115], ["Se", "4c", 0.006, 0.25, 0.3643], ["Se", "8d", 0.1611, 0.0658, 0.8447]]}}, "measured": ["Measured at an unlisted temperature: a = 7.986 Å, b = 10.614 Å and c = 6.837 Å (Pfitzner, Zeitschrift für anorganische und allgemeine Chemie 621, 685, 1995; COD 1536567). The relaxed volume is 0.4% larger. In the measured cell, the relaxed fractional coordinates put every atom within 0.24 Å of its measured place. One Sb atom's nearest Cu in the measured crystal lies at 3.16 Å, and in the relaxed one those two lie 3.01 Å apart. One Cu atom's 2 nearest Cu in the measured crystal lie at a mean of 2.66 Å, and in the relaxed one the same atoms lie at a mean of 2.57 Å. Either the calculation or the measurement may be at fault, since published coordinates are often much less sure than the cell."], "notes_on_the_results": {"notes": ["Relaxed Cu₃SbSe₃: space group Pnma, 28 atoms in the primitive cell, 20.77 Å³ per atom, 6.27 g/cm³", "Neighbours: Cu1 has 4 Se (1 at 2.48, 2 at 2.51 and 1 at 2.61 Å), 2 Cu at 2.57 Å and 1 Sb at 3.01 Å [CuSe₄ tetrahedron, angles 107 to 114°]. Cu2 has 4 Se at 2.39 to 2.65 Å and 1 Cu at 2.57 Å [CuSe₄, with angles of 88 to 124°]. Sb has 3 Se (1 at 2.61 and 2 at 2.65 Å) and 1 Cu at 3.01 Å [SbSe₃, with angles of 99 and 102°]. Se1 has 4 Cu (2 at 2.41, 1 at 2.48 and 1 at 2.61 Å) and 1 Sb at 2.61 Å. Se2 has 4 Cu at 2.39 to 2.65 Å and 1 Sb at 2.65 Å.", "DFT ends in this structure both from the starting structure and from a learned potential's guess.", "Formation energy: −0.178 eV per atom, from fcc Cu (space group Fm-3m), rhombohedral Sb (space group R-3m) and trigonal Se (space group P3_121).", "Magnetism: no moments survive from a start with parallel spins.", "Band gap (r²SCAN): 0.72 eV, indirect, from Γ to the zone-boundary point k = (0, 0.5, 0.5). The least direct gap is 0.88 eV, at a point near k = (0.16, 0, 0). Here k is in the reciprocal axes of the conventional cell."]}, "run_times": {"this_calculation": ["The learned potential PET-MAD, first guess at the structure, which DFT may not use (28 atoms): 16 s on 4 vCPUs (AMD EPYC).", "ABINIT, r²SCAN single point, 5 runs (28 atoms): from 17 min (12 k-points, spin-polarised, light settings) to 38 min (64 k-points) on 16 vCPUs, summing to 2.2 h.", "The learned potential PET-OMat, finite-difference Hessian to precondition DFT's relaxation, 2 runs (28 atoms): 12 to 13 s each on 4 vCPUs (Intel Xeon).", "ABINIT, r²SCAN relaxation, 2 runs (28 atoms): 95 min (12 k-points, 6 steps) and 2.5 h (24 k-points, 5 steps) on 16 vCPUs (Intel Xeon).", "ABINIT, r²SCAN single point with band energies (28 atoms, 36 k-points, bands at 178 k-points): 84 min on 16 vCPUs (Intel Xeon).", "Together these used 122 vCPU-hours."]}}